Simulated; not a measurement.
{"formula": "LiBiSn2Se4", "space_group": "P2/m", "property": "Mössbauer parameters", "of": {"nucleus": "119Sn"}, "method": {"name": "r²SCAN+rVV10", "program": "dft", "known_error": "These runs use's own PAW data, which differ from the ground state's."}, "notes": ["The parameters are for atoms at rest. Velocities are for the γ ray of 23.87 keV. The splitting has the sign of eQVzz, for the excited level's tabulated quadrupole moment Q of −132 mb (Stone, IAEA, INDC(NDS)-0833, 2021). A site's number counts its element's sites in the structure's order.", "The isomer shift is against CaSnO₃ or SnO₂, from the density at the nucleus by a straight line that is fitted to the measured shifts of 27 sites. How well it ranks similar crystals hasn't been tested.", "Spin–orbit coupling is left out, which can move the gradients at and beside Bi and Sn. In our tests it moved some heavy elements' by next to nothing, and Bi's in Bi₂Se₃ by over half."], "caution": "The crystal's structure or ground state is in some doubt; see the notes after the results.", "values": {"sites": {"Sn1": {"isomer_shift_mm_per_s": 3.53, "quadrupole_splitting_mm_per_s": 0.34, "Vzz_1e21_V_per_m2": -4.12, "asymmetry": 0.01, "Vzz_axis": "towards a neighbouring Se"}, "Sn2": {"isomer_shift_mm_per_s": 3.93, "quadrupole_splitting_mm_per_s": -0.3, "Vzz_1e21_V_per_m2": 3.56, "asymmetry": 0.16, "Vzz_axis": "towards a neighbouring Se"}}, "mean_isomer_shift_mm_per_s": 3.73}, "structure": {"cell": {"a": 7.157, "b": 4.184, "c": 7.166, "beta": 108.84}, "sites": [["Li", "1a", 0, 0, 0], ["Bi", "1e", 0.5, 0.5, 0], ["Sn", "1f", 0, 0.5, 0.5], ["Sn", "1g", 0.5, 0, 0.5], ["Se", "2m", 0.2403, 0, 0.759], ["Se", "2n", 0.2398, 0.5, 0.241]], "relaxed_in": "r²SCAN+rVV10", "starting_structure": "a calculated one from the Alexandria database"}, "ground_state": {"method": "r²SCAN+rVV10", "program": "dft", "energy_above_hull_meV_per_atom": 45, "magnetic_order": "none"}, "notes_on_the_results": {"notes": ["By Löwdin's projections in the DFT code, Sn1's valence shell holds 1.82 s and 1.76 p electrons, of which the p orbital along the axis of Vzz holds 0.61 electrons, and the two across it 0.58 each on average; Sn2's valence shell holds 1.94 s and 1.67 p electrons, of which the p orbital along the axis of Vzz holds 0.53 electrons, and the two across it 0.57 each on average. These counts move charge from anions to cations, so they compare only between sites with like neighbours, and to about 0.03 electron. In our tests an imbalance of under 0.2 electron followed the gradient poorly. In a few test crystals an s electron was worth about +3.6 mm/s of shift, and a p electron −0.4.", "The remaining notes are on the crystal's structure and ground state.", "The ground state's bands, in r²SCAN+rVV10, touch or overlap only slightly, and that functional can close a real gap."]}, "run_times": {"this_property": ["r²SCAN+rVV10 single point with electric field gradients (8 atoms, 1,920 k-points): 63 s on 16 vCPUs (Intel Xeon).", "r²SCAN+rVV10 single point with electric field gradients on a coarser k-mesh as a check (8 atoms, 972 k-points): 57 s on 4 vCPUs (Intel Xeon).", "r²SCAN+rVV10 single point (8 atoms, 210 k-points): 36 s on 4 vCPUs (Intel Xeon).", "Together these used 23 vCPU-minutes."]}}